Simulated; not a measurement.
{"formula": "MgPtZn2", "space_group": "Pmmn", "property": "relaxed structure and formation energy", "method": {"name": "r²SCAN", "program": "our DFT code", "known_error": "On alloys and other crystals with few anions or none in our tests, it missed measured formation enthalpies by 0.05 eV per atom and volumes by 1.5% on average. Its competing phases and elements may have used any of our builds. Put on one zero, their energies agreed within 0.13 meV per atom in nine of ten, but about one magnetic run in fifty ended in another state."}, "notes": ["A learned potential took the relaxation's first steps, and DFT finished it. No distortion of lower symmetry was looked for, except any that an order of spins or orbitals brings, so the crystal may be unstable against one.", "The values with spin–orbit coupling rest on a further run, with no atom moved. All the others leave it out. In our tests on six compounds, our DFT code and VASP differed by 0.01 eV per atom on average in the coupling's effect on the formation energy.", "The hull is built from a list of measured and predicted phases of these elements, in the same method. Most of those were relaxed by a learned potential and then loosely by DFT, which in a few left the potential's cell as it was.", "In our tests the cohesive energies of 22 transition metals missed by 0.4 eV per atom on average, and a compound carries its elements' errors in proportion.", "The states at the Fermi level are averaged over about 0.1 eV.", "The formation energy is relative to hcp Mg, fcc Pt and hcp Zn."], "values": {"formation_energy_eV_per_atom": -0.526, "energy_above_hull_meV_per_atom": 22, "cohesive_energy_eV_per_atom": 3.11, "band_gap_eV": 0.0, "states_at_fermi_level_per_eV_per_atom": 0.28, "unenhanced_sommerfeld_coefficient_mJ_per_K2_per_mol_of_atoms": 0.66, "density_g_per_cm3": 9.78, "volume_Å3_per_atom": 14.86, "magnetic_order": "none", "formation_energy_with_spin_orbit_eV_per_atom": -0.511, "band_gap_with_spin_orbit_eV": 0.0, "states_at_fermi_level_with_spin_orbit_per_eV_per_atom": 0.28, "dimensions_of_bonding": 3, "is_polar": false, "nearest_neighbours_Å": {"Pt–Zn": 2.67, "Mg–Zn": 2.69}, "neighbours": {"Mg": "8 Zn (2 at 2.69, 4 at 2.77 and 2 at 2.89 Å) and 4 Pt (2 at 2.73 and 2 at 2.77 Å) [anticuboctahedron]", "Pt": "8 Zn (2 at 2.67, 4 at 2.74 and 2 at 2.84 Å) and 4 Mg (2 at 2.73 and 2 at 2.77 Å) [anticuboctahedron]", "Zn": "4 Pt (1 at 2.67, 2 at 2.74 and 1 at 2.84 Å), 4 Mg (1 at 2.69, 2 at 2.77 and 1 at 2.89 Å) and 4 Zn (1 at 2.70, 2 at 2.74 and 1 at 2.83 Å) [anticuboctahedron]"}, "shortest_distances_of_other_pairs_Å": {"Mg–Mg": 3.81, "Pt–Pt": 3.98}, "lowest_mixture_of_other_formulas": [{"formula": "Mg2PtZn3", "space_group": "R-3m", "share_of_atoms": 0.375, "formation_energy_eV_per_atom": -0.485, "structure_is_from": "Alexandria"}, {"formula": "MgPtZn", "space_group": "Imma", "share_of_atoms": 0.375, "formation_energy_eV_per_atom": -0.683, "structure_is_by_analogy": true}, {"formula": "PtZn3", "space_group": "I4/mmm", "share_of_atoms": 0.25, "formation_energy_eV_per_atom": -0.441, "structure_is_from": "the Materials Project"}], "energy_above_that_mixture_meV_per_atom": 22}, "structure": {"origin_choice": 2, "cell": {"a": 4.474, "b": 5.53, "c": 4.805}, "sites": [["Mg", "2a", 0.25, 0.25, 0.1413], ["Pt", "2b", 0.25, 0.75, 0.1853], ["Zn", "4e", 0.25, 0.5059, 0.6648]], "relaxed_in": "r²SCAN", "before_relaxation": {"source": "a calculated one from the Open Quantum Materials Database", "space_group": "Pmmn", "origin_choice": 2, "cell": {"a": 4.515, "b": 5.565, "c": 4.86}, "sites": [["Mg", "2a", 0.25, 0.25, 0.1399], ["Pt", "2b", 0.25, 0.75, 0.184], ["Zn", "4e", 0.25, 0.5059, 0.6644]]}}, "notes_on_the_results": {"notes": ["Another structure of this formula, one from OQMD in space group I4/mmm, lies 18 meV per atom below the crystal. That structure has a formation energy of −0.544 eV per atom and 14.7 Å³ per atom, and is listed with 4 atoms in its primitive cell. On its own mesh of k-points, that structure's gap is zero in r²SCAN.", "No lower state came from starting with parallel spins."]}, "run_times": {"relaxation_and_ground_state": ["The learned potential PET-MAD, first guess at the structure, which DFT may not use (8 atoms): 10 s on 4 vCPUs (Intel Xeon).", "Our DFT code, r²SCAN single point, 5 runs (8 atoms): from 7 s (256 k-points, light settings) to 27 s (256 k-points, spin-polarised, light settings) on 4 vCPUs, summing to 68 s.", "Our DFT code, r²SCAN relaxation, 2 runs (8 atoms, 5 steps): 11 s (300 k-points) and 12 s (756 k-points) on 16 vCPUs (AMD EPYC).", "Our DFT code, r²SCAN single point with band energies (8 atoms, 360 k-points, bands at 320 k-points): 9 s on 16 vCPUs (AMD EPYC).", "Our DFT code, r²SCAN single point with density of states (8 atoms, 192 k-points, 1,536-point k-mesh for the density of states): 8 s on 16 vCPUs (AMD EPYC).", "Our DFT code, r²SCAN+SOC single point with density of states (8 atoms, 192 k-points, 1,536-point k-mesh for the density of states): 24 s on 16 vCPUs (AMD EPYC).", "Together these used 22 vCPU-minutes."]}}